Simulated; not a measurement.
{"formula": "Sc6PtSn2", "space_group": "P-62m", "property": "a calculation that gave no result", "of": {"calculation": "magnetocrystalline anisotropy", "settings": {"functional": "r2SCAN", "self-consistent": false}}, "method": {"name": "magnetocrystalline anisotropy, for the crystal as relaxed in r²SCAN", "program": "dft"}, "notes": ["The remaining notes are on the crystal's structure and ground state.", "r²SCAN can give a metal moments that are too large, or that the real one lacks, and can choose the wrong order."], "structure": {"cell": {"a": 7.878, "c": 3.804}, "sites": [["Sc", "3f", 0.3957, 0, 0], ["Sc", "3g", 0.7544, 0, 0.5], ["Pt", "1a", 0, 0, 0], ["Sn", "2d", "1/3", "2/3", 0.5]], "relaxed_in": "r²SCAN", "starting_structure": "a calculated one from the Alexandria database"}, "ground_state": {"method": "r²SCAN", "program": "dft", "energy_above_hull_meV_per_atom": 26, "magnetic_order": "ferromagnetic"}, "notes_on_the_results": {"notes": ["The anisotropy is not settled, since the spins' response to spin–orbit coupling could not be solved."]}, "run_times": {"this_calculation": ["r²SCAN single point with force-theorem magnetic anisotropy, stopped by an error (9 atoms, 250 k-points, spin-polarised): 40 s on 16 vCPUs (AMD EPYC)."]}}